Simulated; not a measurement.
{"formula": "Ti5Rh2In4", "space_group": "Pbam", "property": "relaxed structure and formation energy", "method": {"name": "r²SCAN", "program": "dft", "known_error": "On alloys and other crystals with few anions or none in our tests, it missed measured formation enthalpies by 0.05 eV per atom and volumes by 1.5% on average. Its competing phases and elements may have used any of our builds. Put on one zero, their energies agreed within 0.13 meV per atom in nine of ten, but about one magnetic run in fifty ended in another state."}, "notes": ["A learned potential took the relaxation's first steps, and DFT finished it. No distortion of lower symmetry was looked for, except any that an order of spins or orbitals brings, so the crystal may be unstable against one.", "The hull is built from a list of measured and predicted phases of these elements, in the same method. Most of those were relaxed by a learned potential and then loosely by DFT, which in a few left the potential's cell as it was.", "In our tests the cohesive energies of 22 transition metals missed by 0.4 eV per atom on average, and a compound carries its elements' errors in proportion.", "The states at the Fermi level are averaged over about 0.1 eV.", "A label such as Ti1 counts that element's sites, in the structure's order.", "The formation energy is relative to ω-Ti (lower in r²SCAN than its usual form), fcc Rh and tetragonal In.", "Our list of phases has no other structure of this formula, so none was compared."], "values": {"formation_energy_eV_per_atom": -0.49, "energy_above_hull_meV_per_atom": 0, "cohesive_energy_eV_per_atom": 4.48, "band_gap_eV": 0.0, "states_at_fermi_level_per_eV_per_atom": 0.48, "unenhanced_sommerfeld_coefficient_mJ_per_K2_per_mol_of_atoms": 1.13, "density_g_per_cm3": 7.67, "volume_Å3_per_atom": 17.8, "magnetic_order": "none", "dimensions_of_bonding": 3, "is_polar": false, "nearest_neighbours_Å": {"Ti–Rh": 2.55, "Rh–In": 2.82, "Ti–Ti": 2.88}, "neighbours": {"Ti1": "4 Ti (2 at 2.88 and 2 at 3.15 Å) and 8 In (4 at 2.99 and 4 at 3.00 Å) [cuboctahedron]", "Ti2": "2 Rh at 2.55 Å (76° apart), 5 Ti at 2.88 to 3.54 Å and 6 In (2 at 2.93, 2 at 2.95 and 2 at 2.96 Å)", "Ti3": "4 Rh (2 at 2.63 and 2 at 2.69 Å), 6 In (2 at 2.99 and 4 at 3.11 Å) and 3 Ti (2 at 3.15 and 1 at 3.47 Å)", "Rh": "6 Ti (2 at 2.55, 2 at 2.63 and 2 at 2.69 Å) and 3 In (1 at 2.82, 1 at 2.85 and 1 at 2.91 Å)", "In1": "2 Rh at 2.82 and 2.91 Å, 8 Ti at 2.93 to 3.11 Å and 3 In (1 at 2.99 and 2 at 3.15 Å)", "In2": "1 Rh at 2.85 Å, 8 Ti at 2.95 to 3.11 Å and 3 In (1 at 2.99 and 2 at 3.15 Å)"}, "shortest_distances_of_other_pairs_Å": {"Rh–Rh": 3.15}, "lowest_mixture_of_other_formulas": [{"formula": "Ti3Rh2In3", "space_group": "P-62m", "share_of_atoms": 0.545, "formation_energy_eV_per_atom": -0.554, "structure_is_from": "the Materials Project"}, {"formula": "TiIn", "space_group": "P4/mmm", "share_of_atoms": 0.318, "formation_energy_eV_per_atom": -0.263, "structure_is_from": "the Materials Project"}, {"formula": "Ti2Rh", "space_group": "I4/mmm", "share_of_atoms": 0.136, "formation_energy_eV_per_atom": -0.667, "structure_is_from": "the Materials Project"}], "energy_above_that_mixture_meV_per_atom": -14}, "structure": {"cell": {"a": 7.307, "b": 17.003, "c": 3.152}, "sites": [["Ti", "2a", 0, 0, 0], ["Ti", "4g", 0.1535, 0.4196, 0], ["Ti", "4g", 0.2238, 0.7224, 0], ["Rh", "4h", 0.0667, 0.3074, 0.5], ["In", "4h", 0.0475, 0.8511, 0.5], ["In", "4h", 0.1876, 0.5652, 0.5]], "relaxed_in": "r²SCAN", "before_relaxation": {"source": "a guess, made by putting other elements into another crystal's structure, and relaxing or resizing it with learned potentials", "space_group": "Pbam", "cell": {"a": 7.355, "b": 17.106, "c": 3.119}, "sites": [["Ti", "2a", 0, 0, 0], ["Ti", "4g", 0.1507, 0.4205, 0], ["Ti", "4g", 0.2206, 0.723, 0], ["Rh", "4h", 0.0677, 0.3085, 0.5], ["In", "4h", 0.0473, 0.851, 0.5], ["In", "4h", 0.1913, 0.567, 0.5]]}}, "notes_on_the_results": {"notes": ["The relaxed crystal is itself among the listed phases, one built by analogy with a form of Hf₅Rh₂In₄.", "No lower state came from starting with parallel or opposed spins."]}, "run_times": {"relaxation_and_ground_state": ["The learned potential PET-MAD, first guess at the structure, which DFT may not use (22 atoms): 10 s on 4 vCPUs (Intel Xeon).", "r²SCAN single point, 2 runs (22 atoms): 34 s (96 k-points, light settings) and 53 s (24 k-points, spin-polarised) on 4 vCPUs (Intel Xeon).", "r²SCAN single point, 9 runs: from 12 s (22 atoms, 220 k-points) to 60 s (44 atoms, 48 k-points, spin-polarised, light settings) on 16 vCPUs, summing to 4.5 min.", "r²SCAN relaxation, 2 runs (22 atoms, 5 steps): 33 s (220 k-points) and 38 s (112 k-points) on 16 vCPUs (Intel Xeon).", "r²SCAN single point with band energies (22 atoms, 120 k-points, bands at 142 k-points): 24 s on 16 vCPUs (AMD EPYC).", "Together these used 1.7 vCPU-hours."]}}